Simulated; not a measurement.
{"formula": "CsCuBr3", "space_group": "C222_1", "property": "Bader charges", "method": {"name": "r²SCAN+U+rVV10 (U = 3 eV on Cu), with Bader's analysis of the density", "program": "our DFT code", "known_error": "In our tests on over 100 crystals, our DFT code's and VASP's mean charges of an element differed by 0.01 e in the median, and by about 0.3 e at most, in perchlorates, where our DFT code's match a calculation with all the electrons."}, "notes": ["Sites are numbered by element in the order of the structure's list, and are given only where an element's atoms differ by 0.05 e or more.", "A Bader charge is not an oxidation state: in a salt it's usually smaller, and in an alloy it also counts how the atoms share the space.", "Our own script averages the atoms' charges, and gives any maximum of the density on a bond between two like atoms of a non-metal or metalloid to those atoms.", "The remaining notes are on the crystal's structure and ground state.", "In our tests on five chlorides and bromides, the gap in r²SCAN with a U was up to 1.5 eV too narrow.", "r²SCAN+U+rVV10 can choose the wrong magnetic order, or give one to a crystal that really has none."], "caution": "The crystal's structure or ground state is in some doubt; see the notes after the results.", "structure": {"cell": {"a": 7.557, "b": 12.694, "c": 12.491}, "sites": [["Cs", "4a", -0.0196, 0, 0], ["Cs", "4b", 0, 0.3238, 0.25], ["Cu", "8c", -0.0087, 0.3438, 0.8762], ["Br", "4a", 0.4888, 0, 0], ["Br", "4b", 0, 0.8092, 0.25], ["Br", "8c", 0.2446, 0.4251, 0.7262], ["Br", "8c", 0.2924, 0.2389, 0.4876]], "relaxed_in": "r²SCAN+U+rVV10 (U = 3 eV on Cu)", "starting_structure": "a measured one from the Crystallography Open Database"}, "values": {"mean_charges_e": {"Cs": 0.85, "Cu": 0.79, "Br": -0.55}, "charges_of_unlike_sites_e": {"Br1": -0.51, "Br2": -0.48, "Br3": -0.57, "Br4": -0.57}, "mean_basin_volumes_Å3": {"Cs": 36.5, "Cu": 12.1, "Br": 33.7}}, "ground_state": {"method": "r²SCAN+U+rVV10", "program": "our DFT code", "energy_above_hull_meV_per_atom": 0, "magnetic_order": "antiferromagnetic"}, "notes_on_the_results": {"notes": ["The remaining notes are on the crystal's structure and ground state.", "The crystal's relaxation moved far from the starting structure."]}, "run_times": {"this_property": ["Our DFT code, r²SCAN+U+rVV10 single point with Bader charges (40 atoms, 45 k-points, spin-polarised): 2.4 min on 16 vCPUs (AMD EPYC)."]}}